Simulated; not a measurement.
{"formula": "NiWO4", "space_group": "P2_1/c", "property": "effective masses", "method": {"name": "r²SCAN+U without spin–orbit coupling or phonons, as the bare bands' conductivity masses, averaged over each edge's carriers at 300 K", "program": "The DFT code and BoltzTraP2 26.3.1", "known_error": "We have no test on magnets, whose masses depend strongly on the functional and the U."}, "notes": ["A carrier's mass is the harmonic mean over directions.", "The distance to the next band is the least at one k-point, among the states within 0.1 eV of the edge.", "Spin–orbit coupling on its heavy atoms can change the masses markedly.", "The moments are held in their order, which a real crystal may have lost at 300 K. Another order, even of nearly the same energy, can halve or double a heavy mass.", "These masses can depend strongly on the U, and with the same U two codes differed by a quarter in one of our tests. Real carriers in such a crystal may hop as small polarons, which are left out.", "The remaining notes are on the crystal's structure and ground state.", "In our tests on oxides of divalent Mn or Ni, the gap in r²SCAN with a U was mostly too narrow, by up to 1.8 eV.", "r²SCAN+U can choose the wrong magnetic order, or give one to a crystal that really has none."], "caution": "The crystal's structure or ground state is in some doubt; see the notes after the results.", "structure": {"cell": {"a": 5.531, "b": 4.684, "c": 5.539, "beta": 114.06}, "sites": [["Ni", "2a", 0, 0, 0], ["W", "2d", 0.5, 0, 0.5], ["O", "4e", 0.1769, 0.1879, 0.3755], ["O", "4e", 0.3634, 0.7121, 0.6727]], "relaxed_in": "r²SCAN+U (U = 2.4 eV on Ni and 3 eV on W)", "starting_structure": "a calculated one from the Alexandria database"}, "values": {"electron_mass_mₑ": 0.64, "electron_masses_by_direction_mₑ": {"along c": 0.34, "along b": 0.59, "normal to the bc plane": 20}, "electron_density_of_states_mass_mₑ": 1.2, "effective_density_of_conduction_states_at_300_K_per_cm3": 3.1e+19, "distance_to_the_next_conduction_band_of_its_spin_eV": 0.04, "hole_mass_mₑ": 1.9, "hole_masses_by_direction_mₑ": {"at 6° from the normal to the ab plane": 1.1, "along b": 2.8, "at 6° from a": 3.5}, "hole_density_of_states_mass_mₑ": 1.8, "effective_density_of_valence_states_at_300_K_per_cm3": 6.1e+19, "distance_to_the_next_valence_band_of_its_spin_eV": 0.29}, "ground_state": {"method": "r²SCAN+U", "program": "dft", "energy_above_hull_meV_per_atom": 88, "magnetic_order": "antiferromagnetic"}, "notes_on_the_results": {"notes": ["The magnetic cell is twice as large as the crystal's primitive cell. That folds the bands, so the next band can be the same one, brought from another wavevector.", "The remaining notes are on the crystal's structure and ground state.", "The crystal lies 88 meV per atom above another structure of this formula, a measured one (COD 8103678) in space group P2/c."]}, "run_times": {"this_property": ["r²SCAN+U single point with band energies, 6 runs (24 atoms, 144 k-points, spin-polarised): from 31 s (bands at 64 k-points) to 97 s (bands at 320 k-points) on 16 vCPUs (AMD EPYC), summing to 6.4 min.", "BoltzTraP2, band interpolation and Boltzmann transport (24 atoms, 12 bands, 715 irreducible k-points): 37 s on 4 vCPUs (AMD EPYC).", "Together these used 1.7 vCPU-hours."]}}